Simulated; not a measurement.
{"formula": "La4IrAg2", "space_group": "C2/m", "property": "Mössbauer parameters", "of": {"nucleus": "193Ir"}, "method": {"name": "r²SCAN", "program": "our DFT code", "known_error": "In our tests its isomer shifts missed 7 measured ones by 0.12 mm/s on average, of a range of 2.5, but none was in an alloy."}, "notes": ["The parameters are for atoms at rest. They are calculated with harder PAW data than usual. Velocities are for the γ ray of 73 keV. The splitting has the sign of eQVzz, for the ground level's tabulated quadrupole moment Q of +751 mb (Stone, IAEA, INDC(NDS)-0833, 2021).", "The hyperfine field rests on the calculated magnetic order, leaves out its orbital and dipolar parts, which can be as large, and isn't given as a value. It has hardly been tested at this nucleus, and may be several times off.", "The isomer shift is against Ir metal, from the density at the nucleus by a straight line that is fitted to the measured shifts of 7 sites. So few sites make the known error itself unsure, and five of them are complex ions, which we calculated in salts of our own choice. We have compared this nucleus's splitting with measurement in only one oxide, where they agreed.", "Spin–orbit coupling is left out, which can move the gradients at and beside Ir. In our tests it moved some heavy elements' by next to nothing, and Bi's in Bi₂Se₃ by over half.", "The gradients are those of the magnetic state, whose order, uneven filling of the orbitals or slight distortion can give a site a gradient or an asymmetry that the structure's symmetry forbids.", "In our repeats, our DFT code's and VASP's largest splittings of this nucleus differed by over a quarter in 8 of 34 crystals."], "caution": "The crystal's structure or ground state is in some doubt; see the notes after the results.", "values": {"sites": {"Ir": {"isomer_shift_mm_per_s": 3.67, "contact_hyperfine_field_T": null}}}, "structure": {"cell": {"a": 15.067, "b": 4.599, "c": 6.426, "beta": 103.63}, "sites": [["La", "4i", 0.1497, 0, 0.8177], ["La", "4i", 0.4222, 0, 0.7273], ["Ir", "2a", 0, 0, 0], ["Ag", "4i", 0.2337, 0, 0.3577]], "relaxed_in": "r²SCAN", "starting_structure": "a calculated one from the Alexandria database"}, "ground_state": {"method": "r²SCAN", "program": "our DFT code", "energy_above_hull_meV_per_atom": 55, "magnetic_order": "ferromagnetic", "kind_of_order_is_decided_in_this_method": false}, "notes_on_the_results": {"notes": ["At Ir the calculation gives a contact hyperfine field of +0.8 T, counted as positive along the crystal's net spin moment.", "By Löwdin's projections, Ir's d orbitals hold 8.07 electrons, and dxy + dx²−y² − (dxz + dyz)/2 − dz² is +0.08, with z along the axis of Vzz. These counts move charge from anions to cations, so they compare only between sites with like neighbours, and to about 0.03 electron. A positive imbalance makes Vzz more positive, but uneven p orbitals, which aren't counted, often outweigh it.", "The remaining notes are on the crystal's structure and ground state.", "The magnetic order is undecided, since a rougher run with opposed spins, which are slight within the atomic spheres, ended near or below parallel spins and wasn't followed up. DFT often gives a metal weak moments that the real one lacks, so this one's may not be real."]}, "run_times": {"this_property": ["Our DFT code, r²SCAN single point with electric field gradients, 2 runs (7 atoms, spin-polarised, 800 eV cutoff): 4.5 min (960 k-points) and 9.7 min (2,112 k-points) on 16 vCPUs (AMD EPYC).", "Our DFT code, r²SCAN single point (7 atoms, 432 k-points, spin-polarised): 65 s on 16 vCPUs (AMD EPYC).", "Together these used 4.1 vCPU-hours."]}}